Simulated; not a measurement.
{"formula": "AgP4N7", "space_group": "Pmn2_1", "property": "refractive index and optical absorption", "method": {"name": "r²SCAN by independent particles, moved to HSE06's gap, without excitons, local fields, phonons or spin–orbit coupling", "program": "dft", "known_error": "In our tests on 54 crystals with direct gaps over 1.2 eV, it missed the refractive index measured below the gap by 3% on average, while Abbe numbers were about a quarter too high, and absorption near the edge was often only half the measured."}, "notes": ["The remaining notes are on the crystal's structure and ground state.", "The gap in r²SCAN is typically 20 to 30% too narrow, by our tests."], "structure": {"cell": {"a": 12.067, "b": 4.918, "c": 4.631}, "sites": [["Ag", "2a", 0, 0.1547, 0], ["P", "4b", 0.1181, 0.6698, 0.4258], ["P", "4b", 0.2484, 0.8224, 0.8999], ["N", "2a", 0, 0.7578, 0.31], ["N", "4b", 0.1335, 0.7461, 0.7592], ["N", "4b", 0.1448, 0.3593, 0.3454], ["N", "4b", 0.2171, 0.8707, 0.2564]], "relaxed_in": "r²SCAN", "starting_structure": "a calculated one from the Alexandria database"}, "values": {"refractive_index_at_long_wavelengths": 2.03, "electronic_permittivity": 4.11, "refractive_index_at_589_nm": 2.06, "refractive_index_at_589_nm_by_polarisation": {"along a": 2.09, "along b": 2.05, "along c": 2.05}, "birefringence_at_long_wavelengths": 0.043, "birefringence_at_589_nm": 0.046, "abbe_number": 41, "onset_of_direct_absorption_at_1_per_μm_eV": 5.02, "onset_above_band_gap_eV": 0.32, "onset_of_direct_absorption_at_10_per_μm_eV": 5.38, "direct_absorption_at_589_nm_per_μm": 0, "efficiency_of_an_ideal_solar_cell_0.5_μm_thick_by_direct_absorption_percent": 0.0}, "ground_state": {"method": "r²SCAN", "program": "dft", "energy_above_hull_meV_per_atom": 36, "magnetic_order": "none"}, "notes_on_the_results": {"notes": ["Every transition is moved up by 1.12 eV, which makes the least direct gap 4.69 eV, as in HSE06. That is also its band gap.", "The transition across r²SCAN's least direct gap, at Γ, is forbidden or nearly so: its Kane energy 2|p|²/m is under 0.01 eV. The first transition at that point whose mean Kane energy is 1 eV or more lies 2.20 eV higher.", "Direct absorption that is under 1 per μm, but can still matter in a thick piece, begins at the least direct gap of 4.69 eV.", "Some polarisation reaches 1 per μm at 4.99 eV, and at 5.10 eV all of them do, a spread of 0.11 eV. By axis, it is first reached at 4.99 eV along a, 5.03 eV along b and 5.10 eV along c.", "Up to 12 eV, the mean ε₂, smoothed by 0.1 eV, has a peak of 5.5 at 8.6 eV.", "The onsets share the error of HSE06's gap. In our tests on crystals other than halides to which it gave 4 to 6 eV, HSE06 missed 14 measured band gaps by 0.4 eV on average, nearly always too narrow, and 28 edges of absorption by as much, either way."]}, "run_times": {"this_property": ["HSE06 single point with band energies (24 atoms, 18 k-points, bands at 8 k-points): 18 s on 16 vCPUs (AMD EPYC).", "r²SCAN single point with independent-particle optics (24 atoms, 60 k-points, 30-point k-mesh for the optics, 138 bands, k·p interpolation between the k-points): 58 s on 4 vCPUs (AMD EPYC).", "r²SCAN single point with independent-particle optics (24 atoms, 60 k-points, 1 k-point for the optics, 39 empty bands): 32 s on 4 vCPUs (AMD EPYC).", "Together these used 11 vCPU-minutes."]}}